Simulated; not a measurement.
{"formula": "Ba3Fe2InO9", "space_group": "P-3m1", "property": "plasma frequency and Fermi velocity", "method": {"name": "r²SCAN+U (U = 2.5 eV on Fe)", "program": "The DFT code and BoltzTraP2 26.3.1", "known_error": "In our tests on 28 metals, its plasma frequencies missed the measured ones by 13% in the median and were mostly too high, most of all in the magnets Fe and FeSn, at 1.7 and 2.6 times the measured."}, "notes": ["BoltzTraP2 interpolated the bands from 2206 irreducible k-points. The sums over the Fermi surface are at 300 K, without spin–orbit coupling. The plasma frequency is Drude's, unscreened. All electrons are taken to have one mean free path λ, which isn't calculated. Correlations that make electrons heavier are left out.", "These figures depend on the U, and this method can leave a real Mott insulator metallic.", "These are the figures of the magnetic order that is given, and can change much with that order.", "The remaining notes are on the crystal's structure and ground state.", "r²SCAN+U can choose the wrong magnetic order, or give one to a crystal that really has none."], "caution": "The crystal's structure or ground state is in some doubt; see the notes after the results.", "structure": {"cell": {"a": 5.694, "c": 6.992}, "sites": [["Ba", "1a", 0, 0, 0], ["Ba", "2d", "1/3", "2/3", 0.3273], ["Fe", "2d", "1/3", "2/3", 0.8352], ["In", "1b", 0, 0, 0.5], ["O", "3e", 0.5, 0, 0], ["O", "6i", 0.1753, 0.8247, 0.6803]], "relaxed_in": "r²SCAN+U (U = 2.5 eV on Fe)", "starting_structure": "a calculated one from the Alexandria database"}, "values": {"plasma_frequency_eV": 1.6, "rms_fermi_velocity_1e5_m_per_s": 2.85, "resistivity_times_mean_free_path_1e-16_ohm_m2": 62.8, "lowest_plasma_frequency_eV": 1.43, "highest_plasma_frequency_eV": 1.69, "resistivity_times_mean_free_path_along_best_axis_1e-16_ohm_m2": 56.2, "resistivity_times_mean_free_path_along_worst_axis_1e-16_ohm_m2": 81.8, "spin_polarisation_of_current_percent": 98}, "ground_state": {"method": "r²SCAN+U", "program": "dft", "energy_above_hull_meV_per_atom": 49, "magnetic_order": "ferromagnetic"}, "notes_on_the_results": {"notes": ["The plasma frequency is 1.69 eV in the ab plane and 1.43 along c, with a root mean square of 1.60.", "The resistivity times λ is 56.2 × 10⁻¹⁶ Ω m² in the ab plane and 81.8 along c, with a harmonic mean of 62.8.", "The mean plasma frequency is 1.60 eV for the majority spin and 0.15 eV for the minority spin, which add in squares. In these sums the two spins have 0.14 and 0.02 states per eV and atom, with root-mean-square velocities of 3.00 and 0.82 × 10⁵ m/s. With one relaxation time, the current's spin polarisation is 98%, in favour of the majority spin.", "The remaining notes are on the crystal's structure and ground state.", "The Fe ions lie on a symmetry axis and, by a rough count from the net moment, may have their d level partly filled, and no run started from a Jahn–Teller distortion that alternates from ion to ion. So r²SCAN+U could have missed a gap that needs such a distortion, or an order of the orbitals or charges.", "The crystal comes out as a metal with its U, which suits insulators: a U favours moments, and an order of charges or orbitals that would open a gap can be missed."]}, "run_times": {"this_property": ["r²SCAN+U single point with band energies, 13 runs (15 atoms, 486 k-points, spin-polarised): from 25 s (bands at 131 k-points) to 50 s (bands at 552 k-points) on 16 vCPUs (AMD EPYC), summing to 8.3 min.", "BoltzTraP2, band interpolation and Boltzmann transport, 5 runs (15 atoms): from 4 s (15 bands, 55 irreducible k-points) to 37 s (14 bands, 2,206 irreducible k-points) on 4 vCPUs (AMD EPYC), summing to 57 s.", "Together these used 2.3 vCPU-hours."]}}